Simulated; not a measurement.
{"formula": "AlICl6", "space_group": "P2_1", "property": "point defect", "of": {"defect": "interstitial Cl"}, "method": {"name": "HSE06 supercell at one k-point, with the atoms held where r²SCAN+rVV10 left them after a search in PBEsol, and corrected for its size", "program": "VASP 6.6.1, with our DFT code for the band gap and the permittivities, and pydefect 0.10.1 for the correction", "known_error": "This sort of defect wasn't checked systematically, but donors' levels deeper than 0.1 eV were 0.3 eV from measured ones on average, and anion vacancies' 0.5 eV."}, "notes": ["Each charge's spin was chosen in PBEsol, at a k-point that splits degenerate levels, so a higher one may be the true one. Only a few of its possible places were calculated, so a lower one may have been missed. Only the nearest neighbours are listed, so longer bonds may be left out.", "The remaining notes are on the crystal's structure and ground state.", "The gap of a halide in r²SCAN+rVV10 is typically 25 to 35% too narrow, by our tests.", "With spin–orbit coupling a gap in r²SCAN+rVV10 is usually too narrow, so it needn't be nearer the real one than the gap without."], "caution": "Some of these results are doubtful; see the notes after them.", "structure": {"cell": {"a": 6.052, "b": 10.849, "c": 6.981, "beta": 97.88}, "sites": [["Al", "2a", 0.0867, 0, 0.0215], ["I", "2a", 0.4856, 0.3422, 0.3062], ["Cl", "2a", 0.1888, 0.1272, 0.8224], ["Cl", "2a", 0.1932, 0.8138, 0.9521], ["Cl", "2a", 0.1998, 0.04, 0.315], ["Cl", "2a", 0.2005, 0.3868, 0.4915], ["Cl", "2a", 0.2778, 0.4924, 0.0007], ["Cl", "2a", 0.3053, 0.714, 0.4681]], "relaxed_in": "r²SCAN+rVV10", "starting_structure": "a measured one from the Crystallography Open Database"}, "values": {"host_band_gap_eV": 3.42, "stable_charges": [1, 0, -1], "transition_levels": [{"charges": "+1/0", "above_valence_band_eV": 1.2, "below_conduction_band_eV": 2.22}, {"charges": "0/-1", "above_valence_band_eV": 1.58, "below_conduction_band_eV": 1.84}]}, "ground_state": {"method": "r²SCAN+rVV10", "program": "our DFT code", "energy_above_hull_meV_per_atom": 9, "magnetic_order": "none"}, "notes_on_the_results": {"notes": ["From another starting structure this defect rearranged the whole cell, so a lower form exists, its energies are upper limits, and its levels may be wrong.", "Charges from +1 to −1 were calculated, in a supercell of 48 atoms whose images lie 9.8 Å apart. There, at one k-point, VASP relaxed nine defect structures with PBEsol, and then, with r²SCAN+rVV10, the best at each charge that the defect held. A relaxation stops, often at its first step in the second functional, once it is predicted to gain under 4 meV more in the first or 8 meV in the second, and that gain is counted. One that runs out of steps may have up to 50 meV left. The size correction (after Kumagai and Oba) uses a static permittivity of 4.1 to 7.1 by axis.", "VASP then ran HSE06 on three of the defect's structures and on the perfect cell, with the atoms held. Those are the states that were stable in r²SCAN or might become so, and the hybrid hasn't tested any other charge. The valence-band top is the perfect cell's highest level, moved by r²SCAN's step from its k-point to the true top, and the gap of 3.4 eV is HSE06's by our DFT code. These values leave out spin–orbit coupling, which narrows the ground state's gap by 0.12 eV.", "As the Fermi level rises through the gap, the defect's charge goes from +1 to 0, then −1. (+1/0) lies 1.20 eV above the valence-band top and 2.22 eV below the conduction-band bottom. (0/−1) lies 1.58 eV above the valence-band top and 1.84 eV below the conduction-band bottom.", "Counting from the valence-band top, the study from r²SCAN+rVV10's energies, in the same gap, has (+1/0) at 1.24 eV; (0/−1) at 1.50 eV.", "At a charge of −1, it has 1 Al at 2.37 Å and 1 I at 2.75 Å, and 2 Cl atoms have moved 1.1 to 1.2 Å away from it. At a charge of 0, with one unpaired electron and 57% of the atoms' spin on one I, it has 1 Cl at 2.02 Å, and one Cl atom has moved 1.2 Å off its site. At a charge of +1, it has 2 Cl at 2.11 to 2.44 Å, and one Cl atom has moved 1.0 Å away from it.", "At a charge of 0, HSE06 leaves a force of 0.9 eV/Å, net of any in the perfect cell, on an atom, so that state might gain up to some tenths of an eV by relaxing.", "At a charge of −1 at least one starting structure didn't settle, or rearranged the whole cell, and is left out.", "HSE06 often makes so wide a gap too narrow, by a few tenths of an eV or, in the widest, by over 2 eV, so levels may lie further from one edge or both than is given, and one just inside the true gap may be missed."]}, "run_times": {"this_property": ["Our DFT code, r²SCAN single point (16 atoms, 24 k-points): 13 s on 4 vCPUs (Intel Xeon).", "Our DFT code, r²SCAN single point (16 atoms, 90 k-points): 26 s on 16 vCPUs (Intel Xeon).", "Our DFT code, r²SCAN single point with band energies (16 atoms, 24 k-points, bands at 79 k-points): 21 s on 16 vCPUs (Intel Xeon).", "Our DFT code, r²SCAN single point with band energies, 2 runs (16 atoms): 25 s (48 k-points, bands at 4 k-points) and 28 s (24 k-points, bands at 15 k-points) on 4 vCPUs (Intel Xeon).", "Our DFT code, HSE06 single point with band energies (16 atoms, 24 k-points, bands at 3 k-points): 2.2 min on 16 vCPUs (Intel Xeon).", "Our DFT code, r²SCAN DFPT Γ-point phonons, permittivity and Born charges with their ground state (16 atoms, 40 k-points, 192-point k-mesh for the field's response in a reduced basis): 22 min on 16 vCPUs (Intel Xeon).", "pydefect, finite-size charge corrections, 11 runs: 2 to 3 s each on 4 vCPUs, summing to 27 s.", "Its runs, timed or not, include those on the perfect crystal, and the semilocal search for the defect's structures."]}}